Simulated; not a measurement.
{"formula": "Tl2Hg3Te4", "space_group": "C2/c", "property": "the band gap in LAK, TASK, mTASK or HLE17, semilocal stand-ins for a hybrid", "method": {"name": "a meta-GGA made for gaps, starting from the crystal as relaxed in r²SCAN+rVV10", "program": "VASP 6.6.1", "settings": {"functional": "HLE17"}, "run_in": "HLE17", "in_general": "Each meta-GGA is self-consistent on the ground state's structure and magnetic order, without spin–orbit coupling. Against measured gaps, our mean signed errors for s–p semiconductors and for insulators over 4.5 eV were: TASK +0.1 and −0.5 eV, mTASK +0.4 and +0.5, LAK −0.2 and −2.4, HLE17 −0.3 and −1.7, and r²SCAN −0.6 and −2.5. All were low for oxides with empty d shells, and TASK averaged −0.7 in oxides and fluorides. VASP gives the levels, and our own scripts find the band edges. Any check in GPAW calls Libxc through a wrapper of our own for LAK and HLE17, and makes some of its PAW files afresh.", "caveats": ["HLE17's authors scaled its exchange and correlation empirically, partly to match semiconductors' measured band gaps, and this crystal may have been among those used."]}, "structure": {"cell": {"a": 12.718, "b": 7.432, "c": 13.809, "beta": 117.38}, "sites": [["Tl", "8f", 0.1561, 0.0887, 0.0424], ["Hg", "4e", 0, 0.1399, 0.25], ["Hg", "8f", 0.0571, 0.3749, 0.6521], ["Te", "8f", 0.1064, 0.3658, 0.4368], ["Te", "8f", 0.1872, 0.0964, 0.7698]], "relaxed_in": "r²SCAN+rVV10", "starting_structure": "a measured one from the Crystallography Open Database"}, "values": {"band_gap_in_HLE17_in_eV": 0.98, "excess_of_the_least_direct_gap_over_the_band_gap_in_HLE17_in_eV": 0}, "notes_on_the_results": {"notes": ["Band gap in HLE17, by VASP, on the structure that r²SCAN+rVV10 gave: 0.98 eV, direct, at Γ.", "Band gap in r²SCAN+rVV10 itself, by our DFT code in the ground state: 0.96 eV, direct, at Γ."]}, "run_times": {"this_calculation": ["VASP, HLE17 ground state and band-edge search (18 atoms, 48 k-points): 28 min on 16 vCPUs (AMD EPYC)."]}}